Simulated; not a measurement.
{"step": "CH3N(CH3)NH* → N(CH3)2* + NH*", "face": "HfN(100)", "about": "Part of a network of reactions for the thermal atomic layer deposition of HfN on itself. The slab was cut from the crystal at rev-vdW-DF2's lattice (a = 4.529 Å), and is 6.9 Å thick, with its lowest 50% of atoms held and Hf and N outermost. In rev-vdW-DF2 it had the lowest surface energy of 6 endings with the film's own formula, of 6 low-index faces that aren't polar, each in its smallest cell. In rev-vdW-DF2's tests of this slab with Cl, CO and an adatom, a finer k-mesh than the energies' moved an energy of adsorption by up to 0.02 eV (1.1%), a wider cell (where the site was the same) by 0.01 eV (0.6%), and more held layers by 0.07 eV (3.0%), where the percentages are of those energies' mean size. Its low work function can bring the program's warning of density in the vacuum, but 7.5 Å more vacuum moved the energies of NH₃, NH₂ and Br by at most 0.001 eV (0.1% of their binding). Vibrations are taken on a rigid slab, so by the reduced mass the stretch of a bond to one of its N, other than H's, can be a quarter or more too low.", "method": "Plane-wave PAW DFT in our DFT code. rev-vdW-DF2 made the structures and vibrations, from starts that learned potentials proposed, and r²SCAN+rVV10, optB88-vdW and RPBE are single points on those structures. optB88-vdW is close kin to rev-vdW-DF2, so their agreement shows little, and RPBE has no dispersion, so it binds large fragments too weakly. A star marks what is adsorbed. Each fragment is alone in its cell on a clean face, where a film that grows is crowded and rough. Energies are electronic, with no zero-point energy unless they say so. The slab is Hf40N40, with its lowest 40 atoms held, in a cell of 1.03 nm² by 25 Å, with a dipole correction. Its k-mesh is 2×2 shifted for structures and 3×3 for energies, which are extrapolated from a Gaussian smearing of 0.2 eV. Each energy had a search for lower electronic states. rev-vdW-DF2's also tested for a magnet, and the other methods have spin only where it found one. Wavenumbers are with the slab held still, so by the reduced mass the stretch of a bond to one of its atoms is too low, by up to about half where that atom is much the lighter. Reactants and products are each at their lowest found, and apart, from runs that aren't among those timed here. Atoms count as bonded within 1.22 times the sum of their covalent radii plus 0.1 Å, and hollows of different stacking aren't told apart.", "search": "The learned potential PET-MAD began 18 scans and 40 guesses with the bonds half made, and refined the lowest, which it also tried at 24 other places. Another learned potential climbed from 32 copies of the lowest tops. DFT tried 1 of the lowest paths, and a lower one may exist. Moves between sites and conformers are taken to be faster than the step. One calculator jumped between all these structures, which is the likely cause of any warning on its trajectory's energy.", "known_errors": ["Against 15 barriers of small molecules on Ru, Rh, Ir and NiAl, derived from measurements (three are those of functionals that match molecular beams, one of them RPBE), the mean absolute error was 0.41 eV (46% of the mean size) in rev-vdW-DF2, 0.50 (55%) in r²SCAN+rVV10, 0.35 (39%) in optB88-vdW and 0.16 (18%) in RPBE. On average rev-vdW-DF2 put the 7 from the gas 0.56 eV (77%) too low, the 5 splittings on the surface 0.29 eV (31%) too low and the 3 recombinations 0.28 eV (22%) too high. In rev-vdW-DF2, 29 differences between them of over 0.2 eV (0.87 on average) were 58% off, and 86% had the right sign. So rev-vdW-DF2 missed our pass mark (0.2 eV and 25%, with differences under 50% off and 85% right in sign). RPBE met it. Trends between faces are barely tested. No measured case had a halogen, a precursor or a large ligand, or was on Mo or a silicide.", "A random 162 steps were searched again on PET-MAD alone, about three times as hard and from another seed. In rev-vdW-DF2 its top was over 0.1 eV lower (about 14% of a typical barrier) in 24, and that much higher in 11. Only 10 of the lower ones were converged saddles that lead to the products, and those were at most 0.5 eV lower.", "As a test of the program alone, VASP made r²SCAN+rVV10 single points on the same structures for 1099 steps of smaller fragments without spin. Its barriers differed from our DFT code's by a mean 0.004 eV (0.6% of their mean size), and by at most 0.03."], "outcome": "The top is a saddle that was converged on DFT's forces, with a negative curvature along its mode. DFT relaxations from its two sides gave the structures before and after it. Those could stop at 0.05 eV/Å, so either may be a shelf and no true minimum.", "top_above_the_reactants_eV": {"rev-vdW-DF2": 0.79, "r²SCAN+rVV10": 0.76, "optB88-vdW": 0.7, "RPBE": 0.74, "range": "0.09 eV, 12% of their mean size (0.09 eV without RPBE)"}, "reaction_energy_eV": {"rev-vdW-DF2": -1.0, "r²SCAN+rVV10": -1.3, "optB88-vdW": -1.19, "RPBE": -1.46, "range": "0.46 eV, 37% of their mean size (0.30 eV without RPBE)", "signs": "agree"}, "rates": {"about": "By transition-state theory, at kT/h over the highest in free energy of the top and the two sides, with no tunnelling, diffusion or count of equivalent paths. Where two fragments meet, a constant is per site, and is to be multiplied by both coverages. The adsorbate's atoms vibrate harmonically on a rigid slab, with imaginary modes and those under 50 cm⁻¹ raised to that, which understates the entropy of what is loosely bound.", "°C": [200, 300, 400], "forward": {"rev-vdW-DF2_zero_point_change_to_the_top_eV": -0.11, "rev-vdW-DF2_prefactor_over_the_top_at_300_°C_per_s": "2.2e+13", "log10_rate_constant_per_s": {"rev-vdW-DF2": [6.0, 7.4, 8.3], "r²SCAN+rVV10": [6.3, 7.6, 8.5], "optB88-vdW": [6.9, 8.1, 9.0], "RPBE": [6.6, 7.8, 8.7], "range": [0.9, 0.7, 0.7], "range_without_RPBE": [0.9, 0.7, 0.7]}}, "backward": {"rev-vdW-DF2_zero_point_change_to_the_top_eV": 0.02, "rev-vdW-DF2_prefactor_over_the_top_at_300_°C_per_s": "2.8e+11", "log10_rate_constant_per_s": {"rev-vdW-DF2": [-7.8, -4.5, -2.1], "r²SCAN+rVV10": [-10.7, -6.9, -4.2], "optB88-vdW": [-9.0, -5.4, -2.9], "RPBE": [-12.2, -8.1, -5.2], "range": [4.4, 3.6, 3.1], "range_without_RPBE": [2.9, 2.4, 2.1]}}}, "in_rev-vdW-DF2": {"apart": {"CH3N(CH3)NH*": "N to 1 Hf (×2)", "N(CH3)2*": "N to 1 Hf", "NH*": "N to 1 Hf"}, "along_the_path": {"before": {"eV_against_the_top_on_the_structures_mesh": -0.79, "parting_N5–N10_Å": 1.45, "bonded": "N to 1 Hf (×2)"}, "top": {"eV_against_the_top_on_the_structures_mesh": 0.0, "parting_N5–N10_Å": 1.93, "bonded": "N to 1 Hf (×2)"}, "after": {"eV_against_the_top_on_the_structures_mesh": -1.79, "parting_N5–N10_Å": 3.51, "bonded": "N to 1 Hf (×2)"}}, "at_the_top": {"bonds_to_the_slab_Å": {"N5–Hf(s)": [2.33], "N10–Hf(s)": [2.02]}, "own_bonds_Å": {"C1–N5": 1.46, "N5–C6": 1.46}, "bader_charge_e": -0.96, "bader_charges_e": {"C1": 0.33, "N5": -0.87, "C6": 0.33, "N10": -1.03}, "work_function_eV": {"clean": 2.87, "with_it": 2.7}, "d_band_centre_of_the_bonded_atoms_when_clean_eV": 1.44, "moment_of_the_cell_μB": 0.38, "largest_move_of_a_slab_atom_Å": 0.33, "wavenumbers_cm-1": "584i 76 114 134 188 196 209 263 274 307 311 464 578 884 896 995 1061 1105 1138 1180 1357 1373 1408 1421 1426 1434 2861 2866 2910 2915 2952 2955 3443", "structure_Å": "C1 0.00 0.00 2.98; H2 -0.23 1.08 3.11; H3 0.96 -0.10 2.45; H4 0.11 -0.45 3.99; N5 -1.04 -0.66 2.21; C6 -2.27 -0.77 2.98; H7 -2.75 0.22 3.11; H8 -2.10 -1.20 3.98; H9 -2.98 -1.43 2.45; N10 -0.43 -2.49 2.13; H11 -0.38 -2.64 3.14; Hf(s) -1.26 0.01 -0.02; Hf(s) -0.26 -3.01 0.19"}}, "run_times": ["a search for a fragment's poses with the learned potential PET-MAD (91 atoms): 402 s on 16 vCPUs (AMD EPYC).", "a search for a step's saddles with the learned potential PET-MAD (91 atoms): 737 s on 16 vCPUs (AMD EPYC).", "rev-vdW-DF2 search for a saddle and its ends in our DFT code, with the learned potential PET-MAD choosing the steps (91 atoms): 1,617 s on 16 vCPUs (Intel Xeon).", "rev-vdW-DF2 relaxation of a slab in our DFT code (80 atoms): 41 s on 16 vCPUs (AMD EPYC).", "rev-vdW-DF2 single point on a slab in our DFT code, with a search for lower electronic states, 3 runs (80 to 91 atoms): 50 to 1,467 s each on 16 vCPUs (AMD EPYC, Intel Xeon).", "r²SCAN+rVV10 single point on a slab in our DFT code, with a search for lower electronic states, 2 runs (80 to 91 atoms): 185 to 1,104 s each on 16 vCPUs (AMD EPYC, Intel Xeon).", "optB88-vdW single point on a slab in our DFT code, with a search for lower electronic states, 2 runs (80 to 91 atoms): 68 to 539 s each on 16 vCPUs (AMD EPYC, Intel Xeon).", "RPBE single point on a slab in our DFT code, with a search for lower electronic states, 2 runs (80 to 91 atoms): 60 to 416 s each on 16 vCPUs (AMD EPYC, Intel Xeon).", "searches for saddles and their ends with a learned potential, and not DFT (91 atoms): 20 s on one shared H100.", "rev-vdW-DF2 force constants of an adsorbate by finite differences in our DFT code, 2 runs (91 atoms): 654 to 849 s each on 16 vCPUs (Intel Xeon)."]}